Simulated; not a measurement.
{"formula": "Sr2CaZn", "space_group": "P4mm", "property": "orbital make-up of the electronic states", "method": {"name": "r²SCAN, with Löwdin's projections of the states", "program": "our DFT code", "known_error": "In our tests on 61 crystals, our DFT code and VASP agreed within 0.05 eV on a centre and 1 point on a share nine times in ten, but another choice of orbitals often changes a share by 10 to 60% of itself, and typically moves a centre by 0.1 eV, or by 0.3 for an early metal's d and 0.7 for a metal's p."}, "notes": ["Our DFT code projects the states on free atoms' orbitals, made orthogonal by Löwdin's method, and our own script averages over energy, so counts and shares are approximate.", "A shell's centre is the mean energy of the middle 80% of its filled states, over all its element's atoms, and its marks are the means around their 10% and 90% points. Its count includes its share of the bonds, so a formally empty shell has one too.", "In our tests against measurement (in arXiv:1505.05245 and arXiv:2007.11150), r²SCAN put the d states of Zn and Cd 1.6 to 3.2 eV too high.", "Energies are from the Fermi level, and states are counted down to −17 eV. A shell may have gaps between its marks, so its centre is a mean and needn't be a level. Weight in a distant band can pull a mark far out, and the centre too.", "Densities of states are of both spins, and are converged to about 5%, except beside narrow peaks and in dips. Those at the Fermi level are averaged over about 0.1 eV, so beside a steep edge they take in its tail.", "The rest of the states lies in shells that aren't named, such as most elements' outer s, or in no orbital, as between the atoms. Most metals' empty p shells aren't projected on, so their neighbours' counts and shares take in part of that weight.", "The empty d shells of Sr and Ca are projected on for the shares, and not for the counts.", "The d shells of Sr and Ca are wide enough to take in part of the neighbours' states, so their weight at the Fermi level can be too high."], "values": {"filled_shells": {"Zn 3d": {"electrons_per_atom": 10.0, "centre_eV": -7.15, "lower_mark_eV": -7.2, "upper_mark_eV": -7.1}}, "states_at_the_fermi_level_per_eV_per_atom": 0.55, "mean_states_per_eV_per_atom_in_ranges_from_the_fermi_level": {"−1.5 to 0 eV": 0.7, "−0.3 to 0 eV": 0.59, "0 to 0.3 eV": 0.71, "0 to 1.5 eV": 1.07}, "shares_at_the_fermi_level_percent": {"Sr 4d": 42, "Ca 3d": 24, "the rest": 34}, "states_at_the_fermi_level_per_eV_per_atom_of_its_element": {"Sr 4d": 0.46, "Ca 3d": 0.52, "Zn 3d": 0.004}}, "structure": {"cell": {"a": 3.911, "c": 10.176}, "sites": [["Sr", "1a", 0, 0, 0], ["Sr", "1b", 0.5, 0.5, 0.3403], ["Ca", "1a", 0, 0, 0.6491], ["Zn", "1b", 0.5, 0.5, 0.8076]], "relaxed_in": "r²SCAN", "starting_structure": "a calculated one from the Alexandria database"}, "ground_state": {"method": "r²SCAN", "program": "our DFT code", "energy_above_hull_meV_per_atom": null, "magnetic_order": "ferrimagnetic", "kind_of_order_is_decided_in_this_method": false}, "notes_on_the_results": {"notes": ["Within 1.5 eV of the Fermi level the density of states, per eV and atom and averaged over about 0.1 eV, is highest (1.50) at +1.25 eV. Within 1.5 eV of the Fermi level it is lowest (0.45) at the lower end of that range.", "The remaining notes are on the crystal's structure and ground state.", "The magnetic order is undecided, since the lowest states are too close to rank with confidence. The spin density's absolute value adds up to 1.06 μB per formula unit, and the moments within atomic spheres, without their signs, to 0.04. Before it's relaxed, this state lies 8.5 meV per atom below the one without spin. DFT often gives a metal weak moments that the real one lacks, so this one's may not be real.", "The energy above the hull has no value, since the competing phases weren't searched for spins that no one atom holds, which could lower them too."]}, "run_times": {"this_property": ["Our DFT code, r²SCAN single point with density of states, 4 runs (4 atoms, 2,023-point k-mesh for the density of states, spin-polarised): from 2.5 min (324 k-points) to 5.4 min (1,176 k-points) on 4 vCPUs (Intel Xeon), summing to 14 min.", "Our DFT code, r²SCAN single point with density of states, 4 runs (4 atoms, 2,023-point k-mesh for the density of states, spin-polarised): from 60 s (324 k-points) to 3.0 min (1,176 k-points) on 16 vCPUs (Intel Xeon), summing to 8.1 min.", "Together these used 3.1 vCPU-hours.", "Of these, the runs added for the analysis of the shells (methods run: r²SCAN) used 91 vCPU-minutes.", "Of these, the runs added for the analysis of the Fermi level (methods run: r²SCAN) used 95 vCPU-minutes.", "A calculation may also rest on runs that weren't added for it."]}}